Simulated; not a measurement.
{"formula": "Mg2InPaO6", "space_group": "R3", "property": "spin–orbit splittings at the band edges", "method": {"name": "r²SCAN with spin–orbit coupling", "program": "dft", "known_error": "In our tests on 11 semiconductors with no atom heavier than tellurium, r²SCAN's split-off energies were typically 5% under the measured ones (in Carrier and Wei, arXiv:cond-mat/0403409), while its gaps are usually too narrow, and its spin splittings have had only one test against measurement (Sakano et al., arXiv:1205.3005)."}, "notes": ["The bands, and so the gap, were made self-consistent with spin–orbit coupling, with no atom moved.", "Coordinates of k are in the reciprocal axes of the conventional cell.", "The remaining notes are on the crystal's structure and ground state.", "Few compounds of Pa have been made, so a missing competing phase is likelier than usual.", "Where empty 5f levels set the gap, that in r²SCAN can be far narrower than a hybrid functional's, and we haven't tested it against measurement.", "With spin–orbit coupling a gap in r²SCAN is usually too narrow, so it needn't be nearer the real one than the gap without."], "values": {"r²SCAN_gap_without_the_coupling_eV": 3.57, "r²SCAN_gap_with_the_coupling_eV": 3.41, "valence_top_at": "near k = (0.45, 0.06, 0.44)", "conduction_bottom_at": "near k = (0.06, 0.01, 0.04)", "valence_spin_splitting_meV": 44, "valence_spin_splitting_coefficient_α_eV_Å": 0.31, "conduction_spin_splitting_meV": 10, "conduction_spin_splitting_coefficient_α_eV_Å": 0.06}, "structure": {"cell": {"a": 5.413, "c": 14.418}, "sites": [["Mg", "3a", 0, 0, 0], ["Mg", "3a", 0, 0, 0.4989], ["In", "3a", 0, 0, 0.2105], ["Pa", "3a", 0, 0, 0.7104], ["O", "9b", 0.0134, 0.3056, 0.6051], ["O", "9b", 0.0197, 0.711, 0.1036]], "relaxed_in": "r²SCAN", "starting_structure": "a calculated one from the Alexandria database"}, "ground_state": {"method": "r²SCAN", "program": "dft", "energy_above_hull_meV_per_atom": 58, "magnetic_order": "none"}, "notes_on_the_results": {"notes": ["Without the coupling, neither edge is a threefold level that lies clear of the other bands, so no split-off energy is given.", "Spins at the valence edge: the band's two branches lie 44 meV apart. The edge lies 0.075 Å⁻¹ from the zone-boundary point k = (0.5, 0, 0.5), where time reversal makes them meet, and 12 meV higher than the band there. Near that point they part by 2αk, with a linear coefficient α of 0.31 eV Å roughly along [3 −2 1], 0.15 roughly along [1 1 0], and 0.07 at right angles to both. The spins point towards the point or away from it, in a radial pattern, one way where k lies roughly along [1 2 0] and the other way where it lies across that. Their component along any one axis makes up at most 80% of their squared length, with each direction of k weighted by its splitting squared. The points that are equivalent to it, or nearly, have other axes, and over them all the share is 56%. Rashba's pattern makes up 14% of the spins' squared length, with the same weights.", "Spins at the conduction edge: the band's two branches lie 10 meV apart. The edge lies 0.087 Å⁻¹ from Γ, where time reversal makes them meet, and 2.9 meV lower than the band there. Near Γ they part by 2αk, with a linear coefficient α of 0.06 eV Å in every direction. The spins mix Rashba's pattern with a radial one. Their component along any one axis makes up at most 36% of their squared length, with each direction of k weighted by its splitting squared. Rashba's pattern makes up 55% of the spins' squared length, with the same weights."]}, "run_times": {"this_property": ["r²SCAN+SOC single point with band energies (10 atoms, 98 k-points, with a search for the band edges over many further k-points): 18 s on 16 vCPUs (Intel Xeon)."]}}